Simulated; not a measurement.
{"formula": "MgHg2S3", "space_group": "Cmc2_1", "property": "point defect", "of": {"defect": "Hg vacancy"}, "method": {"name": "HSE06 supercell at one k-point, with the atoms held where r²SCAN+rVV10 left them after a search in PBEsol, and corrected for its size", "program": "VASP 6.6.1, with our DFT code for the band gap and the permittivities, and pydefect 0.10.1 for the correction"}, "notes": ["Charges from +4 to −2 were calculated, in a supercell of 48 atoms whose images lie 9.8 Å apart. There, at one mean-value k-point, away from Γ, VASP relaxed 51 defect structures with PBEsol, and then, with r²SCAN+rVV10, the best at each charge that the defect held. A relaxation stops, often at its first step in the second functional, once it is predicted to gain under 4 meV more in the first or 8 meV in the second, and that gain is counted. One that runs out of steps may have up to 50 meV left. The size correction (after Kumagai and Oba) uses a static permittivity of 12.3 to 14.3 by axis.", "The remaining notes are on the crystal's structure and ground state.", "Without spin–orbit coupling, a narrow gap in r²SCAN+rVV10 of a compound of Sb, Te, Hg or Tl can be too wide as well as too narrow."], "caution": "Some of these results are doubtful; see the notes after them.", "structure": {"cell": {"a": 12.297, "b": 7.113, "c": 6.719}, "sites": [["Mg", "4a", 0, 0.1656, 0], ["Hg", "8b", 0.1652, 0.3282, 0.4989], ["S", "4a", 0, 0.1514, 0.3625], ["S", "8b", 0.1608, 0.3306, 0.8799]], "relaxed_in": "r²SCAN+rVV10", "starting_structure": "a calculated one from the Alexandria database"}, "values": {"host_band_gap_eV": 1.75, "stable_charges": [4, 2, -2], "further_charges_may_be_stable": true, "transition_levels": [{"charges": "+4/+2", "above_valence_band_eV": 0.22, "below_conduction_band_eV": 1.54}, {"charges": "+2/-2", "above_valence_band_eV": 0.92, "below_conduction_band_eV": 0.83}]}, "ground_state": {"method": "r²SCAN+rVV10", "program": "our DFT code", "energy_above_hull_meV_per_atom": 53, "magnetic_order": "none"}, "notes_on_the_results": {"notes": ["VASP then ran HSE06 on eight of the defect's structures and on the perfect cell, with the atoms held. Those are the states that were stable in r²SCAN or might become so, and the hybrid hasn't tested any other charge. The valence-band top is the perfect cell's highest level, moved by r²SCAN's step from its k-point to the true top, and the gap of 1.8 eV is HSE06's by our DFT code. These values leave out spin–orbit coupling, which narrows the ground state's gap by 0.03 eV.", "As the Fermi level rises through the gap, the defect's charge goes from +4 to +2, then −2. (+4/+2) lies 0.22 eV above the valence-band top and 1.54 eV below the conduction-band bottom. It takes more than one electron at once, but there the charge +3 lies 0.03 eV higher, so near that a negative U isn't shown. (+2/−2) lies 0.92 eV above the valence-band top and 0.83 eV below the conduction-band bottom. It takes more than one electron at once (negative U), and there the charge +1 lies 0.49 eV higher, 0 lies 0.01 eV higher and −1 lies 0.32 eV higher.", "Counting from the valence-band top, the study from r²SCAN+rVV10's energies, in the same gap, has (+4/+3) at 0.13 eV; (+3/+2) at 0.18 eV; (+2/0) at 0.77 eV; (0/−2) at 0.81 eV.", "At a charge of −2, its 4 nearest S (at first 2.56 Å away) move about 0.2 Å inwards. At a charge of +2, one S atom nearby moves 2.4 Å, into the empty site, and then has 2 S at 2.10 Å. At a charge of +4, one S atom nearby moves 2.7 Å, into the empty site, and then has 3 S at 2.08 Å.", "At a charge of 0 or above, the vacancy's holes can bond the anions around it in many ways. So further starting structures brought those anions together, or moved one towards the empty site. The most promising new structures, if any, were also relaxed in r²SCAN+rVV10, and count where it finds them clearly lower. A still lower one isn't ruled out. That near the valence-band top, and at so high a charge, (+4/+2) may not lie in the gap at all, given the error of the correction for the cell's size.", "At a charge of +4 it has in effect become S on Hg's site beside a vacancy of S. No barrier to that change was calculated, so a plain vacancy may persist, with other levels. Only the nearest neighbours are listed, so longer bonds may be left out.", "The study in r²SCAN has these doubts, which the hybrid hasn't tested. With the Fermi level at the valence-band top, Mg on Hg's site and a distant vacancy of Mg together cost 1.2 eV less, so there this vacancy may turn into such a pair."], "on_the_method": {"known_error": "This sort of defect wasn't checked systematically, but donors' levels deeper than 0.1 eV were 0.3 eV from measured ones on average, and anion vacancies' 0.5 eV."}}, "run_times": {"this_property": ["Our DFT code, r²SCAN single point, 2 runs (12 atoms): 12 s (36 k-points) and 14 s (128 k-points) on 4 vCPUs (AMD EPYC).", "Our DFT code, r²SCAN single point with band energies, 2 runs (12 atoms, 36 k-points): 11 s (bands at 4 k-points) and 29 s (bands at 57 k-points) on 4 vCPUs (AMD EPYC).", "Our DFT code, HSE06 single point (12 atoms, 64 k-points): 79 s on 16 vCPUs (AMD EPYC).", "Our DFT code, r²SCAN single point with band energies (12 atoms, 64 k-points, bands at 4 k-points): 18 s on 4 vCPUs (AMD EPYC).", "Our DFT code, r²SCAN DFPT Γ-point phonons, permittivity and Born charges with their ground state (12 atoms, 96 k-points, 288-point k-mesh for the density and further k-points of its own for the field's response): 2.7 min on 16 vCPUs (AMD EPYC).", "pydefect, finite-size charge corrections, 61 runs: 2 to 4 s each on 4 vCPUs (AMD EPYC), summing to 2.5 min.", "Its runs, timed or not, include those on the perfect crystal, and the semilocal search for the defect's structures."]}}